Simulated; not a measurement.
{"material": "amorphous Sn₃₈Zn₃₄Ga₂₈ oxide", "family": "amorphous oxide semiconductors", "design": {"base": "Sn", "second": "Zn", "second_percent": 34, "third": "Ga", "third_percent": 28, "fourth": null, "fourth_percent": 0}, "nominal_atomic_percent": {"Ga": 11.11, "O": 60.32, "Sn": 15.08, "Zn": 13.49}, "method": "One cell of this glass, which learned potentials quenched from the melt and DFT then relaxed. One cell's values scatter about the glass's. Springs kept the hot anions from pairing. So fast a quench leaves more disorder than a real glass has, and the composition may really crystallise or unmix. VASP then calculated the cells in r²SCAN+rVV10 at one k-point, without spin. A cell counts as relaxed if no force is over 0.15 eV/Å. A learned potential proposes how the ions follow a strain or a field, and directions in which it slides are pinned. That can leave one cell's modulus a fifth too high. The moduli are Voigt's averages, an upper bound. Neighbours are counted within 1.32 times the cation's usual distance to its three nearest anions, and their means are over the cations. The mean bond length averages each kind of bond's median. The formation energy is from the elements' crystals and molecules, whose runs had their own cutoff and k-meshes, with no correction. The electrons' responses are plain r²SCAN's. ε∞ is from our DFT code, by perturbation theory on a 3×3×3 mesh, with the cells as VASP had relaxed them. The ions' part of κ is VASP's, with Born charges from a finite field at one k-point. The spectrum is VASP's, of independent electrons on a 3×3×3 mesh, with the empty bands raised by HSE06's shift. Tauc's line is fitted where α is 30,000 to 200,000 per cm, and no gap is given where it ends well below the cells' lowest transitions. The index is at 633 nm, from our DFT code's ε∞, with that spectrum's dispersion.", "check_against_measurements": {"summary": "Against measurements on dense films and bulk glasses of oxides and oxynitrides, this method's mean error, and its root-mean-square error in a change, were: density 1% low and 5% (45 cases); Young's modulus 18% low and 21% (29 cases); index 1% high and 3% (34 cases); dielectric constant κ 3% low and 37% (76 cases); Tauc gap 13% low and 23% (31 cases, and 1 with no value). Over amorphous materials of all sorts, they were 1% high and 2% for 50 bond lengths, and 1% high and 13% for 53 coordination numbers. No formation energy or thermal conductivity was compared. Those cases had ε∞ from VASP's finite field at one k-point, so the index and κ with our DFT code's ε∞ haven't been compared with measurements.", "properties": {"density": {"bar": "met", "least_change_taken_as_resolved": "12%"}, "Young's modulus": {"bar": "missed, with an error in a change of 21% (23% among films), against a bar of 11% and 64% for predicting no change", "least_change_taken_as_resolved": "26%"}, "refractive index": {"bar": "missed, with an error in a change of 4.1% among films, against a bar of 3.5% and 19% for predicting no change", "least_change_taken_as_resolved": "7%"}, "dielectric constant κ": {"bar": "missed, with an error in a change of 37% (45% among films), against a bar of 15% and 90% for predicting no change", "least_change_taken_as_resolved": "57%"}, "mean bond length": {"bar": "missed, with an error in a change of 2.7% among films, against a bar of 2% and 22% for predicting no change", "least_change_taken_as_resolved": "4%"}, "mean coordination number": {"bar": "missed, with an error in a change of 13% (15% among films), against a bar of 10% and 69% for predicting no change", "least_change_taken_as_resolved": "17%"}}}, "atoms_in_the_cell": {"Ga": 12, "O": 61, "Sn": 15, "Zn": 13}, "density_g_per_cm3": 5.937, "youngs_modulus_gpa": 111.807, "mean_coordination": 5.0, "mean_bond_length_angstrom": 2.006, "formation_energy_ev_per_atom": -1.77, "static_dielectric_constant": 12.435, "refractive_index": 2.064, "bulk_modulus_gpa": 107.838, "shear_modulus_gpa": 42.121, "electronic_dielectric_constant": 4.07, "hse06_gap_between_levels_at_gamma_ev": 2.269, "failures": [], "structure_from_the_learned_potential": {"cubic_cell_side_angstrom": 10.816, "positions_angstrom": {"Ga": [[1.449, 3.461, 7.446], [0.867, 9.676, 4.623], [6.126, 3.994, 8.394], [2.552, 8.31, 0.837], [7.597, 9.116, 2.288], [3.648, 6.833, 3.384], [6.13, 2.177, 6.054], [6.61, 3.135, 0.54], [9.346, 2.948, 4.282], [4.157, 4.208, 5.505], [4.554, 9.816, 2.935], [0.54, 5.91, 10.815]], "O": [[9.827, 1.659, 1.075], [0.251, 9.761, 2.856], [8.75, 10.103, 1.202], [9.505, 1.275, 6.683], [2.666, 3.835, 8.837], [3.035, 9.771, 1.834], [0.008, 3.395, 3.241], [1.543, 1.789, 6.716], [4.429, 0.675, 3.71], [6.87, 1.391, 0.28], [10.491, 9.914, 5.95], [4.634, 6.517, 9.46], [6.208, 3.735, 5.105], [7.913, 4.555, 8.347], [3.831, 7.099, 1.515], [5.603, 8.24, 6.818], [0.159, 6.983, 7.096], [7.451, 10.268, 9.39], [7.878, 9.252, 4.138], [5.528, 3.997, 10.119], [9.916, 5.607, 1.53], [8.208, 4.061, 0.257], [2.04, 8.325, 4.921], [3.209, 4.384, 0.923], [4.654, 5.432, 4.075], [10.603, 4.053, 7.881], [1.41, 1.254, 9.407], [7.36, 6.2, 4.304], [4.891, 10.123, 9.075], [3.198, 3.051, 4.287], [7.942, 9.423, 6.967], [8.871, 3.719, 5.834], [6.398, 5.796, 1.414], [6.702, 0.5, 5.8], [1.73, 6.443, 9.433], [8.507, 7.558, 1.911], [6.815, 2.359, 7.776], [3.824, 1.415, 10.444], [8.99, 1.168, 4.005], [1.878, 10.048, 7.668], [1.01, 7.377, 1.082], [4.98, 4.995, 7.248], [2.22, 2.138, 1.807], [5.647, 3.272, 2.118], [10.402, 9.426, 8.814], [2.086, 5.841, 3.727], [4.161, 10.549, 6.47], [2.819, 7.429, 7.241], [7.874, 6.718, 7.015], [1.757, 0.43, 4.334], [9.835, 6.421, 9.846], [0.648, 4.005, 0.173], [2.336, 4.873, 6.389], [7.355, 7.451, 9.808], [10.422, 7.047, 4.213], [4.534, 8.33, 4.033], [4.351, 2.491, 6.474], [2.372, 9.06, 9.99], [8.325, 3.965, 3.024], [5.937, 9.65, 1.694], [9.626, 1.565, 9.131]], "Sn": [[8.93, 2.907, 7.747], [3.021, 0.024, 9.236], [0.187, 0.397, 7.78], [8.627, 0.633, 10.548], [1.227, 8.196, 8.414], [3.191, 1.206, 5.421], [8.643, 10.628, 5.476], [2.353, 2.826, 10.661], [6.401, 4.742, 3.277], [3.244, 5.722, 8.209], [4.657, 5.59, 0.4], [6.044, 10.137, 7.417], [8.248, 6.242, 0.315], [9.868, 3.604, 1.414], [1.165, 6.578, 5.397]], "Zn": [[4.091, 2.241, 2.585], [9.062, 6.035, 3.381], [1.884, 3.909, 3.113], [5.873, 10.497, 10.723], [1.83, 0.355, 2.371], [7.253, 7.906, 5.532], [10.541, 7.92, 2.381], [3.801, 8.649, 5.964], [6.264, 7.023, 8.243], [7.571, 5.137, 5.997], [9.517, 5.918, 7.967], [8.571, 8.712, 8.799], [9.793, 0.337, 2.488]]}}, "structure_relaxed_by_dft": {"cubic_cell_side_angstrom": 10.751, "positions_angstrom": {"Ga": [[1.423, 3.449, 7.424], [0.863, 9.582, 4.571], [6.035, 3.925, 8.35], [2.593, 8.328, 0.771], [7.508, 9.047, 2.213], [3.606, 6.873, 3.411], [6.024, 2.1, 6.011], [6.592, 3.152, 0.558], [9.32, 2.933, 4.26], [4.101, 4.219, 5.462], [4.544, 9.806, 3.007], [0.566, 5.848, 0.014]], "O": [[9.763, 1.611, 1.053], [0.246, 9.72, 2.796], [8.715, 9.97, 1.128], [9.371, 1.24, 6.644], [2.699, 3.79, 8.777], [3.064, 9.746, 1.846], [0.07, 3.314, 3.201], [1.439, 1.804, 6.618], [4.472, 0.701, 3.866], [6.86, 1.407, 0.249], [10.404, 9.864, 5.868], [4.589, 6.492, 9.434], [6.174, 3.676, 5.078], [7.824, 4.49, 8.336], [3.835, 7.099, 1.532], [5.564, 8.273, 6.824], [0.138, 6.949, 7.047], [7.505, 10.246, 9.175], [7.801, 9.19, 4.057], [5.451, 3.966, 10.085], [9.939, 5.562, 1.509], [8.199, 4.043, 0.242], [2.086, 8.253, 4.847], [3.156, 4.341, 0.959], [4.624, 5.433, 4.058], [10.52, 4.041, 7.882], [1.52, 1.217, 9.237], [7.309, 6.17, 4.304], [4.944, 9.906, 9.158], [3.141, 3.052, 4.247], [7.96, 9.268, 6.868], [8.857, 3.731, 5.811], [6.366, 5.712, 1.408], [6.605, 0.41, 5.83], [1.728, 6.377, 9.369], [8.442, 7.472, 1.901], [6.734, 2.289, 7.741], [3.915, 1.325, 10.244], [8.849, 1.176, 3.965], [1.759, 9.907, 7.477], [1.054, 7.371, 1.035], [4.968, 5.012, 7.201], [2.286, 2.042, 1.73], [5.629, 3.21, 2.143], [10.33, 9.382, 8.822], [2.071, 5.811, 3.693], [4.045, 10.663, 6.788], [2.8, 7.393, 7.192], [7.792, 6.652, 7.014], [1.791, 0.382, 4.286], [9.799, 6.418, 9.775], [0.681, 3.916, 0.133], [2.303, 4.853, 6.353], [7.299, 7.408, 9.772], [10.369, 7.058, 4.173], [4.571, 8.322, 4.1], [4.273, 2.543, 6.471], [2.388, 9.057, 9.846], [8.306, 3.972, 3.004], [5.87, 9.716, 1.709], [9.629, 1.575, 9.091]], "Sn": [[8.858, 2.878, 7.71], [3.131, 10.735, 8.847], [0.143, 0.374, 7.716], [8.576, 0.583, 10.445], [1.189, 8.133, 8.387], [3.101, 1.255, 5.433], [8.552, 10.53, 5.406], [2.402, 2.722, 10.547], [6.367, 4.709, 3.279], [3.234, 5.699, 8.159], [4.601, 5.569, 0.434], [6.172, 10.081, 7.564], [8.216, 6.189, 0.301], [9.855, 3.551, 1.393], [1.155, 6.538, 5.363]], "Zn": [[4.078, 2.199, 2.643], [9.022, 6.002, 3.382], [1.936, 3.947, 2.947], [5.467, 0.038, 0.073], [1.743, 0.322, 2.311], [7.166, 7.851, 5.497], [10.472, 7.883, 2.294], [3.792, 8.676, 6.011], [6.18, 6.984, 8.216], [7.473, 5.085, 5.992], [9.44, 5.864, 7.913], [8.558, 8.566, 8.722], [9.654, 0.311, 2.473]]}}, "run_times": ["r²SCAN response to a field in our DFT code, 4 runs (96 to 103 atoms): 25 to 30 s each on one H100."]}